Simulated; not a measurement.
{"formula": "Ba4CaCu2O6(CO3)", "space_group": "Amm2", "property": "Seebeck coefficient against doping and temperature", "of": {"carriers": "electrons"}, "method": {"name": "Boltzmann equation at a constant relaxation time, on r²SCAN's bands with spin–orbit coupling", "program": "The DFT code and BoltzTraP2 26.3.1", "known_error": "In our tests on 18 doped crystals with gaps under 1 eV in r²SCAN, it missed 76 measured coefficients by 24 μV/K in the median, and nine in ten by under 100."}, "notes": ["BoltzTraP2 interpolated the bands from 144 k-points that symmetry leaves distinct, and misses further points near the edges by about 1 meV.", "The undoped values hang on the gap, and the coefficient above all on the assumption that electrons and holes have the same relaxation time. At 300 K they hold only for a perfect crystal, since a real one's defects can outnumber so few carriers. At 300 K the coefficient can be tens of μV/K off, since the sums count no state over 18 kT from the Fermi level.", "Each mass is that of one parabolic band with as many electrons and the same conductivity or Seebeck coefficient. Those are of the electrons alone, and count the undoped crystal's own among them.", "While one sign of carrier conducts, the coefficient depends on how the relaxation time changes with energy, and not on its length. The second set of values has scattering in proportion to the density of states, which in doped crystals missed measurements by more, nearly always falling short, and sometimes had the wrong sign.", "The highest power factor is sought among the dopings of 10¹⁷ to 10²¹ per cm³ that give the coefficient the carriers' own sign, and leave the Fermi level within 0.5 eV of the gap.", "Doping only moves the Fermi level in the static crystal's bands, which is crude at 10²¹ per cm³. Phonon drag and polarons are left out, and whether the crystal can be so doped or so heated isn't calculated."], "caution": "Some of these results are doubtful; see the notes after them.", "values": {"net_doping_per_cm3": [1e+18, 1e+19, 1e+20, 1e+21], "seebeck_coefficient_microvolt_per_K": {"300 K": [-554, -356, -160, -41], "600 K": [-407, -410, -227, -73], "900 K": [-270, -289, -262, -98]}, "seebeck_coefficient_with_scattering_by_density_of_states_microvolt_per_K": {"300 K": [-539, -341, -148, 18], "600 K": [-487, -390, -196, -7], "900 K": [-334, -323, -224, -37]}, "seebeck_coefficient_by_axis_microvolt_per_K": {"a": {"300 K": [-450, -251, -42, -219], "600 K": [594, 231, -114, -227], "900 K": [453, 454, 222, -207]}, "b": {"300 K": [-554, -356, -160, -42], "600 K": [-416, -411, -228, -75], "900 K": [-276, -294, -264, -100]}, "c": {"300 K": [-554, -356, -160, -40], "600 K": [-408, -409, -226, -71], "900 K": [-270, -289, -261, -96]}}, "conductivity_over_relaxation_time_1e18_per_ohm_m_s": {"300 K": [0.027, 0.27, 2.6, 18], "600 K": [0.073, 0.25, 2.3, 17], "900 K": [0.54, 0.62, 2.0, 14]}, "conductivity_over_relaxation_time_by_axis_1e18_per_ohm_m_s": {"a": {"300 K": [7.2e-05, 0.00067, 0.0035, 0.0031], "600 K": [0.0011, 0.00054, 0.0019, 0.0069], "900 K": [0.0082, 0.0069, 0.003, 0.0098]}, "b": {"300 K": [0.041, 0.41, 4.0, 28], "600 K": [0.11, 0.38, 3.5, 26], "900 K": [0.83, 0.97, 3.2, 23]}, "c": {"300 K": [0.039, 0.39, 3.8, 26], "600 K": [0.11, 0.36, 3.3, 24], "900 K": [0.78, 0.9, 2.9, 21]}}, "undoped_seebeck_coefficient_microvolt_per_K": {"300 K": -658, "600 K": -367, "900 K": -266}, "undoped_seebeck_coefficient_with_scattering_by_density_of_states_microvolt_per_K": {"300 K": -939, "600 K": -497, "900 K": -335}, "undoped_seebeck_coefficient_by_axis_microvolt_per_K": {"a": {"300 K": 1023, "600 K": 601, "900 K": 452}, "b": {"300 K": -704, "600 K": -379, "900 K": -273}, "c": {"300 K": -664, "600 K": -369, "900 K": -267}}, "undoped_conductivity_over_relaxation_time_1e18_per_ohm_m_s": {"300 K": 0.00013, "600 K": 0.062, "900 K": 0.53}, "undoped_conductivity_over_relaxation_time_by_axis_1e18_per_ohm_m_s": {"a": {"300 K": 5.8e-06, "600 K": 0.0013, "900 K": 0.0084}, "b": {"300 K": 0.00019, "600 K": 0.094, "900 K": 0.82}, "c": {"300 K": 0.00018, "600 K": 0.089, "900 K": 0.77}}, "undoped_carriers_of_each_sign_per_cm3": {"300 K": 3900000000000000.0, "600 K": 2.2e+18, "900 K": 2.3e+19}, "fermi_level_above_the_conduction_band_bottom_eV": {"300 K": [-0.11, -0.05, 0.02, 0.22], "600 K": [-0.21, -0.15, -0.02, 0.2], "900 K": [-0.2, -0.18, -0.08, 0.17]}, "conductivity_mass_in_electron_masses": {"300 K": [1.1, 1.1, 1.1, 1.6], "600 K": [1.2, 1.2, 1.2, 1.7], "900 K": [1.4, 1.4, 1.5, 2.0]}, "seebeck_mass_in_electron_masses": {"300 K": [1.6, 1.6, 1.4, 1.4], "600 K": [1.3, 1.3, 1.3, 1.3], "900 K": [1.3, 1.3, 1.3, 1.2]}, "highest_power_factor_over_relaxation_time_1e10_W_per_m_K2_s": {"300 K": 6.6, "600 K": 13, "900 K": 18}, "doping_at_that_power_factor_per_cm3": {"300 K": 9e+19, "600 K": 2e+20, "900 K": 4e+20}, "seebeck_coefficient_at_that_power_factor_microvolt_per_K": {"300 K": -170, "600 K": -168, "900 K": -170}, "gap_of_these_bands_eV": 0.55}, "structure": {"cell": {"a": 8.188, "b": 8.032, "c": 8.271}, "sites": [["Ba", "8f", 0.2333, 0.2479, 0], ["Ca", "2a", 0, 0, 0.254], ["Cu", "2a", 0, 0, 0.7512], ["Cu", "2b", 0.5, 0, 0.2672], ["C", "2b", 0.5, 0, 0.7776], ["O", "2a", 0, 0, 0.5295], ["O", "2a", 0, 0, 0.9748], ["O", "2b", 0.5, 0, 0.9342], ["O", "4c", 0.2812, 0, 0.2641], ["O", "4c", 0.3624, 0, 0.702], ["O", "4d", 0, 0.2253, 0.7513]], "relaxed_in": "r²SCAN", "starting_structure": "a calculated one from the Materials Project"}, "ground_state": {"method": "r²SCAN", "program": "dft", "energy_above_hull_meV_per_atom": 0, "magnetic_order": "none"}, "notes_on_the_results": {"notes": ["The undoped crystal's own electrons and holes change the coefficient by 10 μV/K or more up to 10¹⁹ per cm³ at 600 K and up to 10²⁰ at 900 K, and the second set's often at heavier doping and lower temperature too. Those values hang on the gap, and on giving electrons and holes the same relaxation time. r²SCAN usually makes a gap too narrow. HSE06 gives these bands a gap of 2.09 eV.", "The bands have a gap of 0.55 eV, against a gap of 0.57 eV without spin–orbit coupling.", "Within 0.3 eV of their bottom, the conduction bands have minima at the zone-boundary point k = (0.5, 0, 1) (one valley) and at Γ (one valley, 0.21 eV higher). Here k is in the reciprocal axes of the conventional cell. Valleys with a barrier of under 15 meV between them count as one.", "The values without an axis are for grains of all orientations side by side. It can conduct under 5% as well along a as it does at best, so the coefficient there is of little use, and a few carriers of the other sign can set it.", "The remaining notes are on the crystal's structure and ground state.", "At its size, the gap in r²SCAN is typically 20 to 40% too narrow, by our tests, and can be under half the real one."]}, "run_times": {"this_property": ["r²SCAN+SOC single point with band energies, 3 runs (17 atoms, 72 k-points): from 29 s (bands at 36 k-points) to 73 s (bands at 129 k-points) on 16 vCPUs (AMD EPYC), summing to 2.2 min.", "BoltzTraP2, band interpolation and Boltzmann transport (17 atoms, 10 bands, 144 irreducible k-points): 4 s on 4 vCPUs (Intel Xeon).", "BoltzTraP2, band interpolation and search for valleys (17 atoms, 10 bands, 144 irreducible k-points): 2 s on 4 vCPUs (AMD EPYC).", "Together these used 35 vCPU-minutes."]}}